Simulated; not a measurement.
{"formula": "CuGaSe2", "space_group": "I-42d", "property": "sound speeds, the Debye temperature, and rough estimates of the thermal conductivity", "method": {"name": "Christoffel's equation for sound, starting from the crystal as relaxed in OFR2", "program": "VASP 6.6.1", "run_in": "OFR2", "by_quantity": ["Debye temperature, longitudinal speed of sound, transverse speed of sound: OFR2, from the elastic constants"], "in_general": "The elastic constants, from strained cells in the ground state's own method, give the speeds and the Debye temperature. Cahill's model gives the conductivity of a glass, and Slack's formula a rough one for the crystal, with no scattering calculated and the anharmonicity guessed from Poisson's ratio. In our test on 51 measured crystals, with r²SCAN's elastic constants, Slack's was typically off by a factor of 2.6, either way. The ground state's own program gives the stresses. Our own scripts fit the elastic constants to them, and apply the published formulas."}, "structure": {"cell": {"a": 5.571, "c": 11.054}, "sites": [["Cu", "4a", 0, 0, 0], ["Ga", "4b", 0, 0, 0.5], ["Se", "8d", 0.2436, 0.25, 0.125]], "relaxed_in": "OFR2", "starting_structure": "a measured one from the Crystallography Open Database"}, "values": {"longitudinal_sound_speed_of_a_polycrystal_in_km/s": 4.49, "shear_sound_speed_of_a_polycrystal_in_km/s": 2.35, "Debye_mean_of_the_sound_speeds_in_km/s": 2.6, "highest_sound_speed_in_any_direction_in_km/s": 4.78, "lowest_sound_speed_in_any_direction_in_km/s": 1.85, "acoustic_impedance_of_a_polycrystal_in_MRayl": 25.3, "Debye_temperature_from_the_elastic_constants_in_K": 279, "least_lattice_thermal_conductivity_at_300_K_by_Cahill's_model_in_W/(m_K)": 0.62, "lattice_thermal_conductivity_at_300_K_by_Slack's_formula_in_W/(m_K)": 3.3}, "notes_on_the_results": {"notes": ["Sound, from the elastic constants by VASP's OFR2: in a polycrystal 4.49 km/s lengthwise and 2.35 in shear, from a bulk modulus of 72.0 GPa, a shear modulus of 31.1 GPa and a density of 5.64 g/cm³. Its acoustic impedance is 25.3 MRayl.", "The three waves' speeds in km/s are 4.17, 2.76 and 2.75 along a; 4.15, 2.75 and 2.75 along c. Over all directions they range from 1.85 to 4.78.", "Debye temperature: 279 K, from a mean speed of 2.60 km/s, which is over the single crystal's directions and weights the slowest waves most.", "Cahill's model gives 0.62 W/(m K) at 300 K for the conductivity that its lattice would have as a glass, which is roughly the least that it could have.", "Slack's formula gives 3.3 W/(m K) at 300 K, for 8 atoms in the primitive cell and a Grüneisen parameter of 1.84, which is only guessed from Poisson's ratio, 0.31. No scattering of phonons was calculated."]}, "run_times": {"this_calculation": ["The learned potential PET-OMat, finite-difference Hessian to precondition DFT's relaxation, 4 runs (8 atoms): 18 s each on 4 vCPUs (AMD EPYC), summing to 72 s.", "VASP, OFR2 relaxation in a fixed cell for the elastic constants, 4 runs (8 atoms, 12×12×12 k-mesh, 3 steps): 5.4 to 17 min each on 32 vCPUs, summing to 43 min.", "Together these used 23 vCPU-hours."]}}